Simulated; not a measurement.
{"formula": "Mn3Fe4V6O24", "space_group": "P-1", "property": "surface energy and band edges", "of": {"face": "(0 1 0)", "termination": "O (out of FeO3), with FeO2 (out of FeO3) at 0.57 Å and V at 0.93 Å beneath it as cut"}, "method": {"name": "r²SCAN+U (U = 1.7 eV on Mn, 2.5 eV on Fe and 1 eV on V) on a slab, with HSE06 for the band edges that are marked so", "program": "dft", "known_error": "Magnets with a gap are untested, and on ten faces of other crystals ionisation energies were on average 0.8 eV too low in r²SCAN and 0.4 eV off in HSE06, and up to 1.7 and 1.1 too low. No slab in those tests had a U."}, "notes": ["The slab was started in the crystal's magnetic order, and no other was tried at the face.", "The moments are sizes, for each element's outermost atoms, however deep those lie. Each is within a sphere whose radius is about 0.4 of its atom's shortest bond, so a change in that bond at the face changes the value by that alone.", "The cut isn't flat, but goes round some atoms.", "The cut breaks 9.5 Fe–O (2.06 to 2.11 Å) and 3.2 Mn–O (2.13 Å) bonds per nm², for the two new faces together.", "With a U, the d or f electrons at a face may have several states, and no other was sought.", "The slab is bare and stoichiometric. A learned potential (PET-OMat) chose its cut and starting positions, from which r²SCAN+U relaxed it, with its middle held. A reconstruction may have been missed.", "The remaining notes are on the crystal's structure and ground state.", "In our tests on oxides, the gap in r²SCAN with a U missed measured ones by 0.5 eV on average, and was about as often too wide as too narrow.", "r²SCAN+U can choose the wrong magnetic order, or give one to a crystal that really has none."], "values": {"surface_energy_J_per_m2": 0.62, "ionisation_energy_eV": 6.46, "electron_affinity_eV": 5.01, "ionisation_energy_hse06_eV": 7.05, "electron_affinity_hse06_eV": 4.77, "gap_at_face_eV": 1.44, "tensile_surface_stress_averaged_over_directions_N_per_m": 1.7, "outer_atoms_move_out_from_slab_middle_A": {"O": -0.13}, "moment_within_spheres_of_topmost_atoms_μB": {"Fe": 3.77, "Mn": 4.03}, "their_moment_within_spheres_in_the_crystal_μB": {"Fe": 3.9, "Mn": 4.09}}, "structure": {"cell": {"a": 6.695, "b": 8.166, "c": 9.799, "alpha": 105.54, "beta": 106.14, "gamma": 102.47}, "sites": [["Mn", "1a", 0, 0, 0], ["Mn", "2i", 0.2856, 0.8049, 0.2942], ["Fe", "2i", 0.0461, 0.7102, 0.519], ["Fe", "2i", 0.3793, 0.455, 0.1083], ["V", "2i", 0.1026, 0.592, 0.8332], ["V", "2i", 0.2206, 0.1558, 0.7708], ["V", "2i", 0.3966, 0.2337, 0.3694], ["O", "2i", 0.0119, 0.2116, 0.6606], ["O", "2i", 0.0699, 0.5509, 0.6428], ["O", "2i", 0.1303, 0.5319, 0.1523], ["O", "2i", 0.13, 0.8023, 0.9161], ["O", "2i", 0.1824, 0.9395, 0.6906], ["O", "2i", 0.2168, 0.2038, 0.9558], ["O", "2i", 0.2366, 0.2873, 0.4684], ["O", "2i", 0.2559, 0.0246, 0.2342], ["O", "2i", 0.3317, 0.5356, 0.9226], ["O", "2i", 0.3561, 0.7624, 0.5043], ["O", "2i", 0.441, 0.3761, 0.2754], ["O", "2i", 0.4687, 0.2703, 0.7716]], "relaxed_in": "r²SCAN+U (U = 1.7 eV on Mn, 2.5 eV on Fe and 1 eV on V)", "starting_structure": "a calculated one from the Materials Project", "slab": {"atoms": 222, "thickness_A": 22.4, "surface_cell": {"a": 10.22, "b": 13.32, "gamma": 112.1}}}, "ground_state": {"method": "r²SCAN+U", "program": "dft", "energy_above_hull_meV_per_atom": 0, "magnetic_order": "antiferromagnetic"}, "run_times": {"this_property": ["The learned potential PET-OMat, first guess at the structure, which DFT may not use (74 atoms): 20 s on 4 vCPUs (AMD EPYC).", "The learned potential PET-OMat, screening and relaxations of candidate slabs, 6 runs: from 8 s (at most 96 atoms) to 20 min (at most 200 atoms, 5 faces) on 16 vCPUs (AMD EPYC), summing to 43 min.", "r²SCAN+U relaxation in a fixed cell, 6 runs (4 k-points, spin-polarised, cell with vacuum): from 3.3 min (148 atoms, 6 steps) to 12 min (222 atoms, 10 steps) on 16 vCPUs (AMD EPYC), summing to 46 min.", "r²SCAN+U single point, 12 runs (spin-polarised): from 29 s (74 atoms, 18 k-points) to 6.0 min (222 atoms, 6 k-points, cell with vacuum) on 16 vCPUs (AMD EPYC), summing to 27 min.", "r²SCAN+U single point with band energies, 4 runs (spin-polarised): from 22 s (74 atoms, 8 k-points, bands at 1 k-point) to 14 min (222 atoms, 6 k-points, bands at 17 k-points, cell with vacuum) on 16 vCPUs (AMD EPYC), summing to 41 min.", "HSE06 single point with band energies (74 atoms, 6 k-points, bands at 1 k-point, spin-polarised): 89 s on 32 vCPUs (AMD EPYC).", "HSE06 single point, 3 runs (148 atoms, 2 k-points, spin-polarised, cell with vacuum): 8.0 to 8.1 min each on 16 vCPUs (AMD EPYC), summing to 24 min.", "Together these used 49 vCPU-hours.", "These runs were for 3 cuts of its faces together."]}}